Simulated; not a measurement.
{"material": "amorphous Ge₂₃Si₁₁Se₄₀S₂₆", "family": "infrared chalcogenide glasses", "design": {"base": "Se", "second": "S", "second_percent": 26, "third": "Si", "third_percent": 11, "fourth": "Ge", "fourth_percent": 23}, "nominal_atomic_percent": {"Ge": 23.0, "S": 26.0, "Se": 40.0, "Si": 11.0}, "method": "One cell of this glass, which learned potentials quenched from the melt and DFT then relaxed. One cell's values scatter about the glass's. The melts were cooled under a load, which was chosen to bring six trial glasses near their measured densities. So fast a quench leaves more disorder than a real glass has, and the composition may really crystallise or unmix. VASP then calculated the cells in r²SCAN+rVV10 at one k-point, without spin. A cell counts as relaxed if no force is over 0.15 eV/Å. A learned potential proposes how the ions follow a strain or a field, and directions in which it slides are pinned. That can leave one cell's modulus a fifth too high. The moduli are Voigt's averages, an upper bound. Neighbours are counted within 0.4 Å of the sum of their covalent radii but not across four-membered rings, and their means are over the atoms. The mean bond length averages each kind of bond's median. The formation energy is from the elements' crystals and molecules, whose runs had their own cutoff and k-meshes, with no correction. The electrons' responses are plain r²SCAN's. The spectrum is of independent electrons on a finer mesh, with the empty bands raised by HSE06's shift. Tauc's line is fitted where α is 100,000 to 400,000 per cm. The index is at 1550 nm, from that spectrum alone. The index leaves out the defects' absorption, below the Tauc gap or under 0.25 eV in r²SCAN. A nearly gapless cell's index can be a fifth from the others'.", "check_against_measurements": {"summary": "Against measurements on chalcogenide films and glasses, this method's mean error, and its root-mean-square error in a change, were: density 3% low and 4% (32 cases, and 1 with no value); Young's modulus 14% low and 20% (32 cases); index 7% high and 11% (18 cases); dielectric constant κ 4% high and 24% (8 cases, and 2 with no value); Tauc gap 22% low and 29% (27 cases). Over amorphous materials of all sorts, they were 1% high and 2% for 50 bond lengths, and 1% high and 13% for 53 coordination numbers. Between like materials the Tauc gap did no better than predicting no change. There were too few cases to judge dielectric constant κ. No formation energy or thermal conductivity was compared.", "properties": {"density": {"bar": "met", "least_change_taken_as_resolved": "10%"}, "Young's modulus": {"bar": "missed, with an error in a change of 20%, against a bar of 13% and 44% for predicting no change", "least_change_taken_as_resolved": "22%"}, "refractive index": {"bar": "missed, with an error in a change of 11%, against a bar of 3.5% and 22% for predicting no change", "least_change_taken_as_resolved": "13%"}, "mean bond length": {"bar": "missed, with an error in a change of 2.7% among films, against a bar of 2% and 22% for predicting no change", "least_change_taken_as_resolved": "4%"}, "mean coordination number": {"bar": "missed, with an error in a change of 13% (15% among films), against a bar of 10% and 69% for predicting no change", "least_change_taken_as_resolved": "17%"}}, "failed": {"Tauc gap, between like materials": "an error in a change of 29%, against a bar of 9% and 24% for predicting no change"}}, "atoms_in_the_cell": {"Ge": 23, "S": 26, "Se": 40, "Si": 11}, "density_g_per_cm3": 3.171, "youngs_modulus_gpa": 10.513, "mean_coordination": 2.64, "mean_bond_length_angstrom": 2.287, "formation_energy_ev_per_atom": -0.333, "static_dielectric_constant": 6.025, "refractive_index": 2.12, "tauc_gap_ev": 2.109, "bulk_modulus_gpa": 8.413, "shear_modulus_gpa": 4.069, "electronic_dielectric_constant": 4.415, "hse06_gap_between_levels_at_gamma_ev": 2.36, "failures": [], "structure_from_the_learned_potential": {"cubic_cell_side_angstrom": 14.538, "positions_angstrom": {"Ge": [[10.919, 5.931, 11.675], [6.338, 13.896, 11.003], [10.953, 11.452, 13.499], [5.402, 4.593, 14.45], [13.738, 12.67, 6.857], [8.251, 10.956, 7.028], [12.63, 4.89, 5.785], [6.719, 8.434, 7.126], [7.734, 14.466, 7.617], [12.355, 8.294, 4.39], [12.129, 13.712, 12.042], [1.472, 0.312, 6.609], [11.839, 3.979, 14.499], [6.986, 2.271, 6.003], [11.966, 2.887, 2.826], [0.725, 13.822, 13.985], [12.047, 2.551, 11.089], [2.668, 11.888, 7.031], [5.287, 2.208, 2.79], [5.831, 1.098, 13.987], [4.916, 12.228, 13.717], [0.635, 2.265, 2.407], [13.416, 5.162, 9.089]], "S": [[6.536, 6.477, 14.105], [8.783, 11.049, 13.583], [4.927, 8.661, 2.806], [6.803, 11.721, 1.885], [11.044, 0.589, 10.721], [11.292, 8.7, 6.28], [11.577, 11.658, 11.378], [2.035, 8.825, 4.536], [13.949, 0.088, 7.765], [3.759, 1.77, 4.406], [0.786, 5.955, 8.188], [10.933, 5.916, 13.917], [10.023, 10.772, 8.372], [11.381, 13.569, 14.141], [7.083, 4.954, 10.915], [11.703, 5.526, 7.701], [10.905, 7.83, 2.736], [13.412, 10.878, 8.157], [5.042, 9.883, 14.008], [5.085, 0.434, 1.452], [5.727, 0.739, 7.054], [1.009, 12.389, 5.532], [7.892, 8.722, 1.382], [14.161, 3.283, 6.061], [10.228, 11.333, 2.309], [8.039, 13.484, 9.573]], "Se": [[13.154, 6.482, 11.021], [13.447, 4.431, 1.712], [7.892, 9.377, 5.303], [10.117, 3.879, 10.833], [3.095, 11.816, 2.519], [10.823, 3.941, 4.62], [12.132, 9.55, 14.298], [10.278, 2.683, 1.181], [9.486, 7.771, 11.271], [7.474, 1.96, 3.696], [7.119, 3.044, 14.086], [13.2, 0.92, 3.079], [3.909, 4.935, 12.61], [1.63, 1.234, 0.362], [5.221, 1.418, 10.563], [4.374, 4.277, 2.01], [13.391, 10.105, 3.31], [8.985, 1.923, 7.214], [13.9, 6.542, 4.658], [4.71, 7.413, 6.454], [13.729, 2.852, 9.457], [8.131, 6.713, 7.949], [13.264, 2.781, 13.087], [8.175, 12.968, 5.845], [11.754, 12.477, 5.599], [14.416, 14.204, 11.791], [2.315, 9.761, 7.982], [5.875, 4.339, 6.165], [2.746, 2.89, 7.693], [14.198, 12.451, 1.077], [2.876, 13.71, 8.392], [5.029, 11.999, 11.212], [2.241, 11.997, 13.337], [2.507, 5.192, 5.049], [7.474, 14.187, 13.107], [1.62, 9.001, 1.029], [5.847, 8.068, 10.884], [3.954, 1.166, 12.524], [4.501, 11.263, 5.619], [6.574, 10.305, 8.571]], "Si": [[8.543, 10.724, 1.15], [11.633, 10.686, 6.996], [5.773, 6.161, 12.128], [3.472, 9.281, 6.083], [1.616, 11.269, 0.875], [3.828, 3.46, 5.733], [7.67, 6.862, 10.17], [6.009, 9.78, 1.332], [2.999, 9.55, 2.774], [1.27, 4.414, 6.806], [11.593, 9.698, 1.963]]}}, "structure_relaxed_by_dft": {"cubic_cell_side_angstrom": 14.624, "positions_angstrom": {"Ge": [[10.982, 5.91, 11.706], [6.358, 13.998, 11.081], [11.034, 11.525, 13.59], [5.476, 4.641, 14.544], [13.803, 12.742, 6.846], [8.318, 11.026, 7.101], [12.704, 4.932, 5.855], [6.733, 8.522, 7.188], [7.734, 14.562, 7.683], [12.42, 8.354, 4.423], [12.234, 13.783, 12.116], [1.461, 0.296, 6.537], [11.845, 4.018, 14.601], [6.98, 2.274, 6.036], [12.02, 2.971, 2.873], [0.752, 13.877, 14.082], [12.126, 2.528, 11.16], [2.652, 11.958, 7.031], [5.345, 2.23, 2.791], [5.892, 1.127, 14.074], [4.973, 12.305, 13.809], [0.586, 2.318, 2.353], [13.507, 5.133, 9.164]], "S": [[6.632, 6.515, 14.191], [8.857, 11.138, 13.671], [4.982, 8.741, 2.827], [6.844, 11.794, 1.874], [11.163, 0.547, 10.748], [11.344, 8.772, 6.317], [11.693, 11.713, 11.467], [2.069, 8.886, 4.547], [14.016, 0.095, 7.713], [3.791, 1.79, 4.395], [0.789, 5.923, 8.246], [10.922, 5.929, 13.951], [10.108, 10.858, 8.435], [11.488, 13.645, 14.224], [7.158, 4.988, 10.969], [11.778, 5.522, 7.795], [10.962, 7.879, 2.767], [13.502, 10.96, 8.173], [5.084, 9.953, 14.111], [5.156, 0.438, 1.458], [5.723, 0.712, 7.063], [0.999, 12.471, 5.508], [7.947, 8.797, 1.386], [14.223, 3.302, 6.091], [10.276, 11.39, 2.32], [8.043, 13.552, 9.631]], "Se": [[13.237, 6.428, 11.119], [13.472, 4.515, 1.696], [7.913, 9.46, 5.362], [10.185, 3.842, 10.884], [3.131, 11.891, 2.551], [10.886, 4.006, 4.686], [12.178, 9.609, 14.412], [10.282, 2.786, 1.276], [9.597, 7.772, 11.253], [7.521, 1.996, 3.731], [7.184, 3.076, 14.19], [13.253, 0.982, 3.068], [3.996, 4.995, 12.695], [1.688, 1.165, 0.451], [5.224, 1.423, 10.639], [4.407, 4.288, 1.994], [13.457, 10.147, 3.311], [8.97, 1.951, 7.279], [13.958, 6.586, 4.707], [4.737, 7.487, 6.5], [13.858, 2.84, 9.577], [8.146, 6.776, 7.978], [13.232, 2.703, 13.24], [8.219, 13.05, 5.928], [11.813, 12.514, 5.608], [14.52, 14.32, 11.893], [2.304, 9.821, 7.99], [5.876, 4.356, 6.174], [2.737, 2.843, 7.673], [14.304, 12.492, 1.071], [2.863, 13.798, 8.369], [5.053, 12.102, 11.308], [2.287, 12.076, 13.445], [2.516, 5.229, 5.117], [7.521, 14.298, 13.169], [1.658, 9.075, 1.061], [5.945, 8.116, 10.967], [3.99, 1.202, 12.628], [4.523, 11.329, 5.663], [6.633, 10.388, 8.65]], "Si": [[8.59, 10.799, 1.149], [11.705, 10.748, 7.047], [5.878, 6.2, 12.212], [3.487, 9.348, 6.107], [1.659, 11.34, 0.902], [3.839, 3.47, 5.728], [7.734, 6.887, 10.21], [6.061, 9.846, 1.338], [3.048, 9.62, 2.798], [1.26, 4.4, 6.839], [11.633, 9.748, 1.989]]}}, "run_times": ["melt and quench on a learned NEP in LAMMPS, and an anneal on PET-MAD-S 1.6, 6 runs (100 atoms): 1,067 to 1,987 s each on 4 vCPUs (AMD EPYC).", "r²SCAN+rVV10 relaxation in VASP, 6 runs (100 atoms): 408 to 2,350 s each on 16 vCPUs (AMD EPYC).", "r²SCAN response to a field in VASP, 4 runs (100 atoms): 2,158 to 3,522 s each on 16 vCPUs (AMD EPYC).", "r²SCAN+rVV10 force constants in VASP, 4 runs (100 atoms): 558 to 2,065 s each on 16 vCPUs (AMD EPYC, Intel Xeon).", "r²SCAN+rVV10 elastic constants in VASP, 6 runs (100 atoms): 1,011 to 1,539 s each on 16 vCPUs (AMD EPYC, Intel Xeon).", "HSE06 levels in VASP, 4 runs (100 atoms): 236 to 1,313 s each on 16 vCPUs (AMD EPYC).", "r²SCAN optical spectrum in VASP, 4 runs (100 atoms): 458 to 934 s each on 16 vCPUs (AMD EPYC)."]}